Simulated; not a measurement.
{"formula": "ZrNiPd", "space_group": "C2/m", "property": "plasma frequency and Fermi velocity", "method": {"name": "r²SCAN", "program": "The DFT code and BoltzTraP2 26.3.1", "known_error": "In our tests on 28 metals, its plasma frequencies missed the measured ones by 13% in the median and were mostly too high, most of all in the magnets Fe and FeSn, at 1.7 and 2.6 times the measured."}, "notes": ["BoltzTraP2 interpolated the bands from 1598 irreducible k-points. The sums over the Fermi surface are at 300 K, without spin–orbit coupling. The plasma frequency is Drude's, unscreened. All electrons are taken to have one mean free path λ, which isn't calculated. Correlations that make electrons heavier are left out."], "structure": {"cell": {"a": 9.066, "b": 3.332, "c": 6.75, "beta": 112.06}, "sites": [["Zr", "4i", 0.0025, 0, 0.2391], ["Ni", "4i", 0.3417, 0, 0.9463], ["Pd", "4i", 0.3278, 0, 0.3896]], "relaxed_in": "r²SCAN", "starting_structure": "a calculated one from the Alexandria database"}, "values": {"plasma_frequency_eV": 3.51, "rms_fermi_velocity_1e5_m_per_s": 3.39, "resistivity_times_mean_free_path_1e-16_ohm_m2": 15.1, "lowest_plasma_frequency_eV": 2.88, "highest_plasma_frequency_eV": 3.95, "resistivity_times_mean_free_path_along_best_axis_1e-16_ohm_m2": 12.6, "resistivity_times_mean_free_path_along_worst_axis_1e-16_ohm_m2": 22.1}, "ground_state": {"method": "r²SCAN", "program": "dft", "energy_above_hull_meV_per_atom": 77, "magnetic_order": "none"}, "notes_on_the_results": {"notes": ["The plasma frequency is 3.95 eV at 11° from the normal to the ab plane, 3.61 along b and 2.88 at 11° from a, with a root mean square of 3.51. On their own k-mesh, these sums have 0.64 states per eV and atom at the Fermi level.", "The resistivity times λ is 12.6 × 10⁻¹⁶ Ω m² at 6° from c, 13.5 along b and 22.1 at 6° from the normal to the bc plane, with a harmonic mean of 15.1."]}, "run_times": {"this_property": ["r²SCAN single point with band energies (6 atoms, 480 k-points, bands at 224 k-points): 20 s on 4 vCPUs (AMD EPYC).", "r²SCAN single point with band energies, 5 runs (6 atoms, 480 k-points): from 6 s (bands at 799 k-points) to 18 s (bands at 320 k-points) on 16 vCPUs, summing to 66 s.", "BoltzTraP2, band interpolation and Boltzmann transport, 3 runs (6 atoms, 4 bands): from 4 s (224 irreducible k-points) to 12 s (1,598 irreducible k-points) on 4 vCPUs (Intel Xeon), summing to 21 s.", "Together these used 20 vCPU-minutes."]}}